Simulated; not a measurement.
{"formula": "Sc2CoAg", "space_group": "P4/mmm", "property": "magnetic ground state among collinear orders", "method": {"name": "r²SCAN", "program": "dft", "known_error": "On metals of V to Ni other than oxides and halides in our tests, it told rightly whether a magnet has a net moment or is an antiferromagnet in 82 of 96, made strong magnets' net moments 14% too large on average, and gave moments to 13 of 22 that have no magnetic order. Its competing phases and elements may have used any of our builds. Put on one zero, their energies agreed within 0.13 meV per atom in nine of ten, but about one magnetic run in fifty ended in another state."}, "notes": ["The moments are spins alone, and a site's is that within a sphere whose radius is about 0.4 of its atom's shortest bond.", "Plain r²SCAN's moments in the antiferromagnetic metals that we tested were about right where the measured ones are large, but 1 to 2 μB too high where those are about 2 μB or less. Plain r²SCAN also gives moments, small or large, to many metals that have no magnetic order."], "caution": "Some of these results are doubtful; see the notes after them.", "values": {"magnetic_order": "antiferromagnetic", "kind_of_order_is_decided_in_this_method": true, "net_moment_μB_per_formula_unit": 0.0, "site_moments_μB": {"Sc": [0.18, -0.18], "Co": [1.39, -1.39]}, "list_of_orders": [{"order": "the ground state's order (spins opposed in none of the Co–Co pairs at 3.22 Å, none at 4.55 Å and all at 6.87 Å)", "energy_meV_per_magnetic_atom": -19.3}, {"order": "parallel spins", "energy_meV_per_magnetic_atom": 0}, {"order": "spins opposed in half of the Co–Co pairs at 3.22 Å, all at 4.55 Å and all at 6.87 Å", "energy_meV_per_magnetic_atom": 71}, {"order": "spins opposed in half of the Co–Co pairs at 3.22 Å, all at 4.55 Å and none at 6.87 Å", "energy_meV_per_magnetic_atom": 113}, {"order": "spins opposed in all of the Co–Co pairs at 3.22 Å, none at 4.55 Å and all at 6.87 Å", "energy_meV_per_magnetic_atom": 173}]}, "structure": {"cell": {"a": 3.202, "c": 6.936}, "sites": [["Sc", "2g", 0, 0, 0.2201], ["Co", "1c", 0.5, 0.5, 0], ["Ag", "1d", 0.5, 0.5, 0.5]], "relaxed_in": "r²SCAN", "starting_structure": "a calculated one from the Alexandria database"}, "ground_state": {"method": "r²SCAN", "program": "dft", "energy_above_hull_meV_per_atom": 0}, "notes_on_the_results": {"notes": ["By their coarse meshes of k-points, the list's energies can be several meV off.", "Spins are parallel out to 6.40 Å, and opposed in all of the Co–Co pairs at 6.94 Å and in none at 7.16 Å. The spins form alternating (001) layers, 6.9 Å apart.", "This is the lowest state found from eight collinear starts. The list's distances and energies, per Co, are from rougher runs with fewer k-points, on the structure relaxed from parallel spins. With the two compared states relaxed and with the full k-points, this state lies 18.3 meV per Co below parallel spins. The list leaves out further states, from +146 up."]}}